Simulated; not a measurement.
{"formula": "Sr2CaMoO6", "space_group": "C2/m", "property": "elastic stiffness", "method": {"name": "r²SCAN, from the stresses under strains of about 1% with the atoms relaxed, at 0 K", "program": "dft", "known_error": "In our tests of r²SCAN on semiconductors and insulators without moments, the bulk modulus was typically 6% from the measured one (167 crystals), and the shear modulus 4%, mostly too high (57)."}, "notes": ["The constants are the independent ones, in Voigt's notation, with x along a and y in the plane of a and b.", "The first three moduli are a polycrystal's, as Hill's means of Reuss's and Voigt's bounds, and they give the sound speeds and the Debye temperature. The hydrostatic bulk modulus is a single crystal's, in the limit of zero pressure. The minimum conductivity is Cahill's estimate of what vibrations alone would carry in the same solid fully disordered, at high temperature, and isn't the crystal's.", "An elastically stable crystal can still have unstable vibrations.", "The remaining notes are on the crystal's structure and ground state.", "The gap in r²SCAN is typically 20 to 30% too narrow, by our tests."], "structure": {"cell": {"a": 9.947, "b": 5.778, "c": 5.852, "beta": 124.75}, "sites": [["Sr", "4i", 0.2472, 0, 0.734], ["Ca", "2a", 0, 0, 0], ["Mo", "2d", 0, 0.5, 0.5], ["O", "4i", 0.2755, 0, 0.1862], ["O", "8j", 0.0505, 0.2669, 0.3255]], "relaxed_in": "r²SCAN", "starting_structure": "a calculated one from the Alexandria database"}, "values": {"bulk_modulus_GPa": 125, "shear_modulus_GPa": 52.6, "young_modulus_GPa": 138, "poisson_ratio": 0.32, "elastically_stable": true, "elastic_constants_GPa": {"C11": 227, "C12": 60.1, "C13": 90.8, "C22": 207, "C23": 95.2, "C33": 209, "C44": 48.6, "C55": 69.9, "C66": 32.1, "C15": 5.1, "C25": -12.8, "C35": -22.9, "C46": -10.5}, "density_g_per_cm3": 4.89, "hydrostatic_bulk_modulus_GPa": 124, "bulk_modulus_bounds_GPa": [124, 126], "shear_modulus_bounds_GPa": [48.6, 56.6], "universal_anisotropy_index": 0.84, "bulk_over_shear_modulus": 2.38, "young_moduli_along_x_y_z_GPa": [182, 162, 141], "linear_compressibilities_along_x_y_z_per_TPa": [2.62, 3.04, 2.39], "longitudinal_sound_speed_km_per_s": 6.32, "transverse_sound_speed_km_per_s": 3.28, "mean_sound_speed_km_per_s": 3.67, "debye_temperature_K": 455, "minimum_lattice_thermal_conductivity_W_per_m_K": 1.2}, "ground_state": {"method": "r²SCAN", "program": "dft", "energy_above_hull_meV_per_atom": 10, "magnetic_order": "none"}, "notes_on_the_results": {"notes": ["The remaining notes are on the crystal's structure and ground state.", "The crystal lies 10 meV per atom above another structure of this formula, a measured one (COD 1536764) in space group P2_1/c."]}, "run_times": {"this_property": ["r²SCAN relaxation in a fixed cell for the elastic constants, 9 runs (10 atoms, 5×5×5 k-mesh): from 4 s (1 step) to 19 s (4 steps) on 16 vCPUs, summing to 77 s."]}}